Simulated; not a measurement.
{"formula": "CuTi2Se4", "space_group": "C2/m", "property": "magnetic moments under pressure", "method": {"name": "r²SCAN, from cells of slightly less and more volume with the shape and atoms relaxed, at 0 K", "program": "dft", "known_error": "In our tests of r²SCAN on three strongly magnetic metals, the net moment's fall with pressure was within 12% of the measured one in two of them, but three times too small in YFe₂, and in 29 crystals whose d ln m/d ln V was 1 or more, another meta-GGA found no magnetic order in half, and typically differed by a factor of two in the rest."}, "notes": ["The remaining notes are on the crystal's structure and ground state.", "Without a U, r²SCAN can turn an insulating sulfide or selenide with moments into a metal, as r²SCAN did GaV₄S₈ in our tests, though most such metals had no gap in HSE06 either."], "caution": "Some of these results are doubtful; see the notes after them.", "values": {"log_moment_slope_with_log_volume": null, "hydrostatic_bulk_modulus_GPa": 67.1}, "structure": {"cell": {"a": 13.662, "b": 3.611, "c": 6.237, "beta": 116.99}, "sites": [["Cu", "2a", 0, 0, 0], ["Ti", "4i", 0.2499, 0, 0.2374], ["Se", "4i", 0.1227, 0, 0.7858], ["Se", "4i", 0.3736, 0, 0.704]], "relaxed_in": "r²SCAN", "starting_structure": "a calculated one from the Alexandria database"}, "ground_state": {"method": "r²SCAN", "program": "dft", "energy_above_hull_meV_per_atom": 41, "magnetic_order": "antiferromagnetic", "kind_of_order_is_decided_in_this_method": false}, "notes_on_the_results": {"notes": ["With 2% less and more volume (steps of 0.02 in ln V), and the shape and atoms relaxed, in the same magnetic order, the pressure changes by +1.40 and −1.29 GPa, which is a bulk modulus of 67.1 GPa. Each 1% of volume changes a by 0.36%, b by 0.28% and c by 0.31%, and the angles too.", "The integral of the spin density's size, which is 0.17 μB per atom, changes by −6.44% when squeezed and by +3.74% when stretched. Those make no single slope, as where the spin state changes. The squeezed side alone gives a d ln m/d ln V of 3.22 and the stretched side 1.87, and neither counts as a result.", "The remaining notes are on the crystal's structure and ground state.", "Another structure of this formula, one built by analogy with a form of CuTi₂S₄, in space group Fd-3m, lies 37 meV per atom below the crystal.", "The magnetic order is undecided, since the lowest states are too close to rank with confidence. DFT often gives a metal weak moments that the real one lacks, so this one's may not be real."]}, "run_times": {"this_property": ["r²SCAN relaxation in a fixed cell, 7 runs (14 atoms, 324 k-points, spin-polarised): from 41 s (3 steps) to 3.7 min (5 steps) on 16 vCPUs, summing to 14 min."]}}